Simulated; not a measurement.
{"formula": "WTe2", "space_group": "R3m", "property": "Bader charges", "method": {"name": "r²SCAN+rVV10, with Bader's analysis of the density", "program": "our DFT code", "known_error": "In our tests on over 100 crystals, our DFT code's and VASP's mean charges of an element differed by 0.01 e in the median, and by about 0.3 e at most, in perchlorates, where our DFT code's match a calculation with all the electrons."}, "notes": ["A Bader charge is not an oxidation state: in a salt it's usually smaller, and in an alloy it also counts how the atoms share the space.", "Our own script averages the atoms' charges, and gives any maximum of the density on a bond between two like atoms of a non-metal or metalloid to those atoms.", "The values leave out spin–orbit coupling.", "The remaining notes are on the crystal's structure and ground state.", "Without spin–orbit coupling, a narrow gap in r²SCAN+rVV10 of a compound of Sb, Te, Hg or Tl can be too wide as well as too narrow.", "With spin–orbit coupling a gap in r²SCAN+rVV10 is usually too narrow, so it needn't be nearer the real one than the gap without."], "caution": "The crystal's structure or ground state is in some doubt; see the notes after the results.", "values": {"mean_charges_e": {"W": 0.73, "Te": -0.36}, "mean_basin_volumes_Å3": {"W": 16.8, "Te": 30.5}}, "structure": {"cell": {"a": 3.543, "c": 21.452}, "sites": [["W", "3a", 0, 0, 0], ["Te", "3a", 0, 0, 0.2496], ["Te", "3a", 0, 0, 0.4172]], "relaxed_in": "r²SCAN+rVV10", "starting_structure": "a calculated one from the Open Quantum Materials Database"}, "ground_state": {"method": "r²SCAN+rVV10", "program": "our DFT code", "energy_above_hull_meV_per_atom": 35, "magnetic_order": "none"}, "notes_on_the_results": {"notes": ["The remaining notes are on the crystal's structure and ground state.", "The crystal lies 35 meV per atom above another structure of this formula, one from the Materials Project in space group Pmn2_1."]}, "run_times": {"this_property": ["Our DFT code, r²SCAN+rVV10 single point with Bader charges (3 atoms, 578 k-points): 11 s on 4 vCPUs (AMD EPYC)."]}}